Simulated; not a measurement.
{"formula": "InGa3O6", "space_group": "Cm", "property": "point defect", "of": {"defect": "Sn on In's site"}, "method": {"name": "HSE06 supercell at one k-point, with the atoms held where r²SCAN left them after a search in PBEsol, and corrected for its size", "program": "VASP 6.6.1, with our DFT code for the band gap and the permittivities, and pydefect 0.10.1 for the correction", "known_error": "Twenty donors' levels were 0.13 eV from measured ones on average, but the eight deeper than 0.1 eV were 0.3 off and the worst 1.2."}, "notes": ["Charges from +1 to −1 were calculated, in a supercell of 90 atoms whose images lie 9.5 Å apart. There, at one mean-value k-point, away from Γ, VASP relaxed ten defect structures with PBEsol, and then, with r²SCAN, the best at each charge that the defect held. A relaxation stops, often at its first step in the second functional, once it is predicted to gain under 4 meV more in the first or 8 meV in the second, and that gain is counted. One that runs out of steps may have up to 50 meV left. The size correction (after Kumagai and Oba) uses a static permittivity of 10.1 to 19.0 by axis.", "Only the nearest neighbours are listed, so longer bonds may be left out.", "The remaining notes are on the crystal's structure and ground state.", "The gap of an oxide of Zn, Cd, In or tetravalent Sn in r²SCAN is often half the real one."], "caution": "Some of these results are doubtful; see the notes after them.", "structure": {"cell": {"a": 11.506, "b": 3.174, "c": 6.763, "beta": 109.02}, "sites": [["In", "2a", 0, 0, 0], ["Ga", "2a", 0.2506, 0, 0.656], ["Ga", "2a", 0.4943, 0, 0.5226], ["Ga", "2a", 0.7876, 0, 0.2452], ["O", "2a", 0.3602, 0, 0.9164], ["O", "2a", 0.3065, 0, 0.4133], ["O", "2a", 0.6669, 0, 0.5822], ["O", "2a", 0.6329, 0, 0.074], ["O", "2a", 0.9572, 0, 0.291], ["O", "2a", 0.9924, 0, 0.6826]], "relaxed_in": "r²SCAN", "starting_structure": "a calculated one from the Alexandria database"}, "values": {"host_band_gap_eV": 3.35, "stable_charges": [1, 0], "transition_levels": [{"charges": "+1/0", "above_valence_band_eV": 3.33, "below_conduction_band_eV": 0.02, "kind": "shallow donor"}]}, "ground_state": {"method": "r²SCAN", "program": "our DFT code", "energy_above_hull_meV_per_atom": 96, "magnetic_order": "none"}, "notes_on_the_results": {"notes": ["The perfect crystal gains by a distortion that a defect or a carrier set off in another calculation, so it is probably unstable at 0 K, and these numbers are for the undistorted form.", "VASP then ran HSE06 on two of the defect's structures and on the perfect cell, with the atoms held. Those are the states that were stable in r²SCAN or might become so, and the hybrid hasn't tested any other charge. The valence-band top is the perfect cell's highest level, moved by r²SCAN's step from its k-point to the true top, and the gap of 3.3 eV is HSE06's by our DFT code.", "As the Fermi level rises through the gap, the defect's charge goes from +1 to 0. (+1/0) is shallow: no deeper state of its electron was found, and a hydrogen-like model with a calculated band mass of 0.25 free-electron masses binds it by roughly 0.019 eV. No negative state was found to be stable in the gap.", "Counting from the valence-band top, the study from r²SCAN's energies, in the same gap, has (+1/0) shallow, about 0.019 eV from the conduction-band bottom by a hydrogen-like model.", "At a charge of +1, it has 6 O at 2.05 to 2.10 Å, where In had 6 O at 2.12 to 2.20 Å.", "In HSE06 some of the charge is in a band at a charge of 0, so that state is left out.", "At a charge of −1 the extra electrons spread widely from each of the search's usual starting structures that settled in PBEsol, whose conduction band lies too low. So four distorted starting structures were relaxed again at a k-point where that band lies 1.08 eV higher. None gave a settled structure with those electrons localised in the gap. A DX centre isn't ruled out.", "These further numbers aren't settled. A state at a charge of 0 isn't counted, since some of the charge is in a band. If it is counted, then by HSE06's own states, at +1 and 0, (+1/0) lies 0.54 eV inside the conduction band. The energy of so spread an electron depends on the cell. At its one k-point, the perfect crystal's lowest empty level lies 0.80 eV above the conduction-band bottom, and the electron gains up to 0.12 eV by exchange with itself.", "A shallow level's depth isn't the hybrid's own, since the model takes its mass and permittivity from the study in r²SCAN. HSE06 often makes so wide a gap too narrow, by a few tenths of an eV or, in the widest, by over 2 eV, so levels may lie further from one edge or both than is given, and one just inside the true gap may be missed.", "The remaining notes are on the crystal's structure and ground state.", "The crystal's relaxation moved far from the starting structure."]}, "run_times": {"this_property": ["Our DFT code, r²SCAN single point (10 atoms, 96 k-points): 8 s on 4 vCPUs (AMD EPYC).", "Our DFT code, HSE06 single point with band energies (10 atoms, 96 k-points, bands at 3 k-points): 15 min on 16 vCPUs (AMD EPYC).", "Our DFT code, r²SCAN single point with band energies (10 atoms, 225 k-points, bands at 4 k-points): 11 s on 4 vCPUs (AMD EPYC).", "Our DFT code, r²SCAN DFPT Γ-point phonons, permittivity and Born charges with their ground state (10 atoms, 135 k-points, further k-points of its own for the field's response): 41 s on 16 vCPUs (AMD EPYC).", "pydefect, finite-size charge corrections, 10 runs: 2 to 4 s each on 4 vCPUs, summing to 24 s.", "Its runs, timed or not, include those on the perfect crystal, and the semilocal search for the defect's structures."]}}